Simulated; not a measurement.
{"material": "amorphous SiO₂/largely crystalline HfO₂ with an oxide layer of 75% In and 25% La", "family": "dipole layers between amorphous silica and largely crystalline hafnia", "design": {"dopant": "La", "codopant": "In", "share": 75}, "added_cations_1e14_per_cm2": {"In": 5.44, "La": 1.81}, "method": "Learned potentials made this structure. NEP89 quenched the two films, and PET-MAD relaxed them, and then, with every mass set to 25 u, melted the middle of the stack at 5000 K, held it at 3200 K for 4.5 ps, cooled it to 1400 K in 9 ps and then to 100 K, and relaxed it. r²SCAN at 500 eV (PAW, Γ point, dipole correction) then relaxed it for up to 12 steps, towards 0.12 eV/Å. Atoms tagged 0 stayed where the potentials put them, and those tagged 2 moved as one body. The undoped stacks' and crystalline oxides' values were calculated beforehand in the DFT code, with the same PAW files. A threshold shift is the vacuum step of a blank, which is the same stack with a layer of HfO₂, less this stack's.", "check_against_measurements": "This method missed its check: for six elements, differences between mean shifts were 0.32 V off, where 0.25 was allowed and predicting no change gives 0.44. That supports a large change's direction, and not its size. The other quantities are unchecked. No measured shift was compared for In.", "limits": "There is no silicon channel, gate metal or fixed charge, and the layer was put at the interface by hand. The potentials have no explicit long-range electrostatics. PET-MAD's energies favour large dipoles more than r²SCAN's do, so it probably exaggerates differences between layers. The slab's free faces can set its gap. The melt's height is fixed by an assumed volume for each oxide, which the added thickness mostly repeats.", "note": "This is one small glass. Its step scatters from glass to glass by 0.6 to 1.2 V, depending on the layer, so only the mean of many is a prediction. A state's shares are as the DFT code divides it among the atoms, and another division would give other shares.", "zero_of_the_shifts": "The blank only adds HfO₂ to HfO₂, which should shift nothing, yet its vacuum step lies 0.26 ± 0.05 V from that of the stack with no layer, for an unknown cause. So the zero of these shifts is unsure by about that much, and those from the blank were mostly more negative than the measured ones. This layer's mean shift is negative from the blank and positive from the stack with no layer, so the calculation doesn't show which way it moves a threshold.", "threshold_shift_of_all_cells_V": {"mean": -0.252, "standard_error": 0.069, "cells": 127, "mean_from_the_stack_with_no_layer": 0.016}, "r2SCAN": {"vacuum_step_hafnia_less_silica_eV": -0.095, "slab_gap_eV": 2.26, "highest_filled_state_shares": {"O": 0.92, "Si": 0.0, "Hf": 0.04, "In": 0.0, "La": 0.04}, "lowest_empty_state_shares": {"O": 0.54, "Si": 0.05, "Hf": 0.01, "In": 0.4, "La": 0.0}, "threshold_shift_V": -1.288, "largest_force_left_eV_per_angstrom": 0.092, "dopants": {"In": {"effective_coordination_number": 4.16, "oxygen_bond_angstrom": 2.091, "share_of_its_oxygens_on_Si": 0.67, "share_of_its_oxygens_on_Hf": 0.43}, "La": {"effective_coordination_number": 4.37, "oxygen_bond_angstrom": 2.39, "share_of_its_oxygens_on_Si": 0.2, "share_of_its_oxygens_on_Hf": 0.8}}, "Si_O_Si_bridges": 38, "oxygens_on_one_Si": 19, "O_O_bonds": 0}, "structure_from_the_learned_potentials": {"cell_angstrom": [10.5, 10.5, 29.0], "elements": "O O O O O O O O Si O Si O O O Si O Si O O Si O Si O O Si Si Si O O O Si O O O Si O Si O O O Si O O O O O O O O Si Si Si Si O Si O O O O Si O O Si O Si O Si O O O Si Si Hf O O Hf Hf O O O O Hf O O O O O Hf O Hf O O O O Hf O O Hf O Hf O Hf O O O O O O Hf O O O O Hf Hf Hf O Hf O O Hf O O O Hf O Hf O O O Hf Hf O O Hf O Hf O O O Hf O Hf O In In O O In O O O O In In La O O O O La O In O", "tags": "00101010110110110010100000011110010101010110100010100010111100111010101121212222121221211112112121121212221122221211212211212212212211211112121111111111111111111111", "positions_angstrom": [[5.346, 7.885, 5.479], [6.791, 5.822, 5.879], [7.96, 1.354, 10.367], [0.037, 2.566, 6.695], [8.178, 7.319, 11.595], [3.437, 4.273, 8.113], [10.287, 8.45, 16.065], [1.665, 0.792, 5.726], [2.833, 8.763, 10.856], [7.157, 9.834, 11.865], [1.586, 2.216, 6.489], [7.306, 4.86, 9.913], [2.978, 4.478, 13.984], [2.336, 8.826, 7.225], [8.556, 0.501, 9.172], [1.74, 3.831, 9.735], [7.77, 0.373, 6.327], [4.191, 5.452, 5.855], [8.131, 9.44, 15.321], [1.474, 7.513, 7.701], [5.782, 1.664, 11.6], [8.383, 5.905, 6.149], [7.542, 0.557, 7.923], [5.347, 9.317, 7.675], [9.937, 8.491, 5.938], [5.214, 8.133, 8.79], [2.143, 9.734, 5.864], [1.438, 6.715, 9.213], [8.892, 9.432, 9.978], [3.852, 8.242, 9.694], [1.921, 4.911, 15.184], [5.153, 6.782, 7.874], [8.458, 3.424, 8.014], [4.754, 10.181, 13.84], [2.932, 2.97, 8.928], [3.427, 10.062, 11.554], [5.375, 6.476, 6.277], [1.143, 2.073, 17.61], [8.534, 5.994, 7.774], [10.418, 0.386, 11.761], [9.028, 3.075, 6.516], [7.992, 1.624, 13.01], [9.936, 4.98, 9.668], [8.937, 9.77, 6.028], [10.192, 0.633, 9.074], [9.098, 7.178, 5.402], [3.725, 9.862, 5.423], [1.899, 6.135, 6.922], [1.2, 5.497, 11.592], [8.52, 4.809, 8.884], [7.643, 8.611, 10.874], [2.922, 4.879, 6.683], [5.168, 9.394, 6.046], [10.449, 7.977, 7.393], [7.512, 2.922, 13.893], [0.84, 8.941, 5.16], [6.496, 8.285, 9.772], [2.123, 10.29, 13.894], [3.068, 4.884, 16.378], [4.42, 2.528, 11.516], [6.382, 10.398, 5.613], [2.355, 1.893, 7.875], [0.059, 10.168, 10.374], [3.876, 2.255, 9.988], [7.193, 0.974, 11.75], [8.192, 1.866, 5.819], [3.458, 0.239, 13.078], [2.261, 3.598, 5.891], [1.328, 9.194, 10.215], [8.988, 4.465, 5.664], [0.986, 5.269, 9.969], [9.161, 8.263, 14.886], [3.95, 2.397, 23.415], [1.339, 6.415, 14.716], [2.661, 4.15, 23.785], [1.979, 9.282, 19.347], [1.284, 4.149, 22.315], [0.162, 9.399, 22.019], [7.942, 5.892, 21.825], [7.936, 9.394, 21.824], [8.323, 6.923, 14.671], [3.946, 9.397, 23.416], [5.7, 5.456, 15.803], [5.415, 5.898, 22.018], [5.1, 7.647, 23.836], [1.571, 0.576, 20.182], [2.688, 9.397, 21.833], [4.367, 6.457, 17.103], [8.752, 4.726, 17.272], [9.849, 2.983, 16.811], [2.399, 7.006, 17.87], [7.906, 7.646, 23.777], [5.398, 3.092, 17.25], [9.896, 3.198, 19.137], [1.283, 7.65, 22.317], [3.907, 8.802, 19.412], [2.655, 0.647, 23.787], [5.719, 9.276, 18.825], [10.157, 0.985, 15.613], [3.952, 5.897, 23.413], [9.324, 0.55, 20.374], [6.535, 4.148, 22.31], [3.294, 2.388, 18.954], [10.347, 7.65, 23.84], [5.102, 4.148, 23.838], [2.658, 7.65, 23.789], [10.037, 8.617, 13.507], [7.805, 9.498, 18.234], [9.195, 9.397, 23.408], [2.692, 5.901, 21.832], [0.164, 2.399, 22.019], [5.411, 9.399, 22.02], [4.437, 5.689, 18.985], [9.197, 2.398, 23.409], [9.281, 10.197, 17.034], [1.28, 2.466, 19.558], [5.098, 0.648, 23.84], [5.288, 2.324, 19.035], [7.905, 0.65, 23.773], [10.345, 0.648, 23.837], [3.022, 1.178, 17.22], [10.431, 9.499, 18.552], [7.908, 4.15, 23.786], [1.631, 4.358, 20.136], [6.528, 0.649, 22.308], [7.938, 2.406, 21.825], [8.83, 9.052, 19.911], [0.167, 5.9, 22.024], [10.349, 4.146, 23.839], [3.365, 2.008, 15.547], [1.281, 0.649, 22.315], [9.196, 5.896, 23.411], [8.592, 1.525, 17.689], [1.462, 7.592, 20.256], [6.531, 7.649, 22.307], [6.743, 7.98, 20.124], [2.625, 6.026, 19.681], [5.952, 2.834, 14.26], [2.268, 9.84, 17.317], [2.69, 2.395, 21.833], [4.594, 3.554, 15.497], [5.412, 2.399, 22.02], [8.35, 2.02, 19.723], [4.864, 0.527, 17.961], [1.846, 8.119, 16.128], [3.609, 5.708, 12.445], [2.594, 7.623, 12.012], [6.478, 0.829, 20.0], [6.887, 5.571, 11.755], [5.756, 7.915, 17.337], [6.728, 3.608, 19.89], [3.759, 7.671, 15.507], [9.32, 7.19, 19.709], [0.678, 7.05, 12.805], [7.77, 5.157, 15.528], [5.767, 8.362, 14.573], [5.413, 6.705, 12.706], [0.665, 4.006, 15.59], [4.699, 4.117, 11.665], [8.4, 3.078, 15.241], [7.724, 5.856, 19.238], [3.458, 1.838, 12.638], [0.164, 0.308, 13.787], [7.751, 4.412, 13.246]]}, "structure_after_r2SCAN": {"cell_angstrom": [10.5, 10.5, 29.0], "elements": "O O O O O O O O Si O Si O O O Si O Si O O Si O Si O O Si Si Si O O O Si O O O Si O Si O O O Si O O O O O O O O Si Si Si Si O Si O O O O Si O O Si O Si O Si O O O Si Si Hf O O Hf Hf O O O O Hf O O O O O Hf O Hf O O O O Hf O O Hf O Hf O Hf O O O O O O Hf O O O O Hf Hf Hf O Hf O O Hf O O O Hf O Hf O O O Hf Hf O O Hf O Hf O O O Hf O Hf O In In O O In O O O O In In La O O O O La O In O", "tags": "00101010110110110010100000011110010101010110100010100010111100111010101121212222121221211112112121121212221122221211212211212212212211211112121111111111111111111111", "positions_angstrom": [[5.346, 7.885, 5.479], [6.791, 5.822, 5.879], [8.009, 1.433, 10.318], [0.037, 2.566, 6.695], [8.263, 7.362, 11.476], [3.437, 4.273, 8.113], [10.31, 8.633, 15.8], [1.665, 0.792, 5.726], [2.834, 8.837, 10.798], [7.192, 9.898, 11.776], [1.586, 2.216, 6.489], [7.28, 4.865, 9.864], [3.002, 4.602, 13.84], [2.336, 8.826, 7.225], [8.586, 0.56, 9.138], [1.724, 3.817, 9.71], [7.77, 0.373, 6.327], [4.191, 5.452, 5.855], [8.145, 9.614, 15.055], [1.474, 7.513, 7.701], [5.808, 1.732, 11.52], [8.383, 5.905, 6.149], [7.542, 0.557, 7.923], [5.347, 9.317, 7.675], [9.937, 8.491, 5.938], [5.214, 8.133, 8.79], [2.143, 9.734, 5.864], [1.426, 6.712, 9.198], [8.932, 9.51, 9.923], [3.862, 8.249, 9.676], [1.933, 5.05, 15.023], [5.153, 6.782, 7.874], [8.458, 3.424, 8.014], [4.806, 10.344, 13.721], [2.932, 2.97, 8.928], [3.426, 10.142, 11.475], [5.375, 6.476, 6.277], [1.141, 2.222, 17.396], [8.534, 5.994, 7.774], [10.551, 0.562, 11.586], [9.028, 3.075, 6.516], [8.022, 1.714, 12.924], [9.931, 4.968, 9.656], [8.937, 9.77, 6.028], [10.207, 0.686, 8.939], [9.098, 7.178, 5.402], [3.725, 9.862, 5.423], [1.899, 6.135, 6.922], [1.2, 5.516, 11.551], [8.52, 4.809, 8.884], [7.692, 8.665, 10.803], [2.922, 4.879, 6.683], [5.168, 9.394, 6.046], [10.449, 7.977, 7.393], [7.536, 3.047, 13.759], [0.84, 8.941, 5.16], [6.525, 8.3, 9.729], [2.151, 10.369, 13.817], [3.082, 5.044, 16.215], [4.454, 2.613, 11.46], [6.382, 10.398, 5.613], [2.355, 1.893, 7.875], [0.131, 10.263, 10.247], [3.909, 2.271, 9.946], [7.215, 1.045, 11.685], [8.192, 1.866, 5.819], [3.476, 0.342, 12.994], [2.261, 3.598, 5.891], [1.364, 9.255, 10.072], [8.988, 4.465, 5.664], [0.981, 5.26, 9.951], [9.176, 8.44, 14.638], [3.968, 2.548, 23.139], [1.332, 6.536, 14.54], [2.679, 4.301, 23.509], [1.984, 9.423, 19.075], [1.303, 4.3, 22.039], [0.18, 9.551, 21.742], [7.96, 6.044, 21.548], [7.955, 9.545, 21.548], [8.362, 7.081, 14.442], [3.965, 9.548, 23.139], [5.71, 5.66, 15.578], [5.434, 6.049, 21.741], [5.119, 7.798, 23.56], [1.624, 0.719, 19.897], [2.706, 9.549, 21.556], [4.365, 6.678, 16.879], [8.782, 4.936, 17.05], [9.862, 3.159, 16.634], [2.398, 7.197, 17.598], [7.924, 7.797, 23.5], [5.474, 3.308, 17.057], [9.888, 3.375, 18.888], [1.302, 7.801, 22.04], [3.922, 8.936, 19.104], [2.674, 0.799, 23.51], [5.726, 9.477, 18.577], [10.178, 1.167, 15.4], [3.97, 6.048, 23.137], [9.358, 0.728, 20.102], [6.554, 4.3, 22.034], [3.293, 2.601, 18.713], [10.365, 7.801, 23.564], [5.121, 4.299, 23.561], [2.676, 7.801, 23.512], [10.047, 8.782, 13.255], [7.808, 9.659, 17.956], [9.213, 9.548, 23.131], [2.71, 6.052, 21.555], [0.183, 2.551, 21.743], [5.429, 9.551, 21.744], [4.451, 5.883, 18.732], [9.215, 2.55, 23.132], [9.285, 10.363, 16.789], [1.283, 2.621, 19.334], [5.116, 0.8, 23.563], [5.277, 2.508, 18.821], [7.923, 0.801, 23.496], [10.363, 0.8, 23.56], [3.007, 1.345, 17.009], [10.445, 9.664, 18.285], [7.926, 4.302, 23.509], [1.618, 4.526, 19.857], [6.546, 0.8, 22.031], [7.957, 2.558, 21.548], [8.836, 9.223, 19.649], [0.186, 6.052, 21.748], [10.368, 4.298, 23.562], [3.416, 2.184, 15.364], [1.3, 0.8, 22.038], [9.215, 6.048, 23.134], [8.595, 1.682, 17.447], [1.475, 7.743, 19.982], [6.549, 7.8, 22.03], [6.757, 8.16, 19.834], [2.622, 6.182, 19.414], [5.965, 2.997, 14.072], [2.297, 10.0, 17.049], [2.708, 2.546, 21.557], [4.627, 3.736, 15.33], [5.431, 2.551, 21.743], [8.354, 2.181, 19.468], [4.854, 0.737, 17.749], [1.876, 8.323, 15.832], [3.608, 5.831, 12.325], [2.531, 7.706, 11.923], [6.493, 0.977, 19.74], [6.869, 5.671, 11.656], [5.733, 8.174, 17.013], [6.744, 3.789, 19.668], [3.756, 7.779, 15.203], [9.344, 7.377, 19.466], [0.595, 7.11, 12.659], [7.778, 5.324, 15.321], [5.809, 8.495, 14.415], [5.408, 6.845, 12.512], [0.684, 4.131, 15.389], [4.71, 4.209, 11.553], [8.394, 3.222, 15.107], [7.763, 6.003, 19.006], [3.458, 1.935, 12.549], [0.213, 0.475, 13.609], [7.809, 4.519, 13.083]]}, "run_times": ["melt and quench of 2 cells with the learned potential PET-MAD, 64 runs (164 atoms): 2,007 to 5,425 s each on 4 vCPUs (AMD EPYC, Intel Xeon).", "r²SCAN relaxation, 127 runs (164 atoms): 134 to 1,088 s each on 16 vCPUs (AMD EPYC, Intel Xeon).", "HSE06 single point, 4 runs (164 atoms): 428 to 749 s each on 16 vCPUs (AMD EPYC)."]}